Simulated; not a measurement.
{"formula": "GaPaF6", "space_group": "Fm-3m", "property": "orbital make-up of the electronic states", "method": {"name": "r²SCAN, with Löwdin's projections of the states", "program": "our DFT code", "known_error": "In our tests on 61 crystals, our DFT code and VASP agreed within 0.05 eV on a centre and 1 point on a share nine times in ten, but another choice of orbitals often changes a share by 10 to 60% of itself, and typically moves a centre by 0.1 eV, or by 0.3 for an early metal's d and 0.7 for a metal's p."}, "notes": ["Our DFT code projects the states on free atoms' orbitals, made orthogonal by Löwdin's method, and our own script averages over energy, so counts and shares are approximate.", "A shell's centre is the mean energy of the middle 80% of its filled states, over all its element's atoms, and its marks are the means around their 10% and 90% points. Its count includes its share of the bonds, so a formally empty shell has one too.", "What a shell has below the lowest energy that is counted, as in the 2s bands of N, O and F, is left out, so its count can be short.", "Energies are from the valence-band top, and states are counted down to −12 eV, or −17 for Ga 4s. A shell may have gaps between its marks, so its centre is a mean and needn't be a level. Weight in a distant band can pull a mark far out, and the centre too.", "In reality the 5f states of Pa are much changed by spin–orbit coupling and by correlation, which are left out, so their figures are only a rough guide.", "The shares of the highest filled and the lowest empty state are means over any states that are degenerate with them. Those within 0.3 eV can differ, since a flatter band nearby can outweigh that state.", "The rest of the states lies in shells that aren't named, such as most elements' outer s, or in no orbital, as between the atoms. Most metals' empty p shells aren't projected on, so their neighbours' counts and shares take in part of that weight.", "The d shell of Pa is wide enough to take in part of the neighbours' states, so its weight in the filled states can be too high.", "The remaining notes are on the crystal's structure and ground state.", "Few compounds of Pa have been made, so a missing competing phase is likelier than usual.", "Where empty 5f levels set the gap, that in r²SCAN can be far narrower than a hybrid functional's, and we haven't tested it against measurement."], "structure": {"cell": {"a": 9.376}, "sites": [["Ga", "4a", 0, 0, 0], ["Pa", "4b", 0.5, 0.5, 0.5], ["F", "24e", 0.2755, 0, 0]], "relaxed_in": "r²SCAN", "starting_structure": "a calculated one from the Alexandria database"}, "values": {"filled_shells": {"Ga 4s": {"electrons_per_atom": 1.9, "centre_eV": -1.03, "lower_mark_eV": -5.2, "upper_mark_eV": -0.1}, "Ga 4p": {"electrons_per_atom": 0.3, "centre_eV": -4.24, "lower_mark_eV": -5.3, "upper_mark_eV": -2.9}, "Pa 6d": {"electrons_per_atom": 1.3, "centre_eV": -4.44, "lower_mark_eV": -5.3, "upper_mark_eV": -3.9}, "Pa 5f": {"electrons_per_atom": 1.4, "centre_eV": -3.75, "lower_mark_eV": -4.2, "upper_mark_eV": -2.0}, "F 2p": {"electrons_per_atom": 5.4, "centre_eV": -3.7, "lower_mark_eV": -4.9, "upper_mark_eV": -2.8}}, "shares_within_0.3_eV_of_the_valence_band_top_percent": {"Ga 4s": 68, "F 2p": 19, "Pa 5f": 6, "Pa 6d": 2, "the rest": 5}, "shares_within_0.3_eV_of_the_conduction_band_bottom_percent": {"Pa 5f": 99, "the rest": 1}, "shares_of_the_highest_filled_state_percent": {"Ga 4s": 64, "F 2p": 21, "Pa 5f": 10, "the rest": 4}, "shares_of_the_lowest_empty_state_percent": {"Pa 5f": 99, "the rest": 1}}, "ground_state": {"method": "r²SCAN", "program": "our DFT code", "energy_above_hull_meV_per_atom": 181, "magnetic_order": "none"}, "run_times": {"this_property": ["Our DFT code, r²SCAN single point with density of states (8 atoms, 5×5×5 k-mesh, 10×10×10 k-mesh for the density of states): 7 s on 16 vCPUs (Intel Xeon)."]}}